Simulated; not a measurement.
{"fragment": "Ti(CH3)2Cp2", "formula": "TiC12H16", "abbreviations": {"Cp": "cyclopentadienyl, C5H5"}, "face": "Al₃Ti(110)", "about": "Part of a network of reactions for the thermal atomic layer deposition of Al3Ti on itself. The slab was cut from the crystal at rev-vdW-DF2's lattice (a = 3.833, c = 8.610 Å), and is 8.1 Å thick, with its lowest 57% of atoms held and Al outermost. In rev-vdW-DF2 it had the lowest surface energy of 23 endings of 9 low-index faces that aren't polar, each in its smallest cell, at chemical potentials midway between those of the film's equilibria with its two neighbouring solids. In rev-vdW-DF2's tests of this slab with Cl, CO and an adatom, a finer k-mesh than the energies' moved an energy of adsorption by up to 0.03 eV (1.9%), a wider cell (where the site was the same) by 0.007 eV (0.5%), and more held layers by 0.07 eV (4.5%), where the percentages are of those energies' mean size.", "method": "Plane-wave PAW DFT. rev-vdW-DF2 made the structures and vibrations, from starts that learned potentials proposed, and r²SCAN+rVV10, optB88-vdW and RPBE are single points on those structures. optB88-vdW is close kin to rev-vdW-DF2, so their agreement shows little, and RPBE has no dispersion, so it binds large fragments too weakly. A star marks what is adsorbed. Each fragment is alone in its cell on a clean face, where a film that grows is crowded and rough. Energies are electronic, with no zero-point energy unless they say so. The slab is Al88Ti24, with its lowest 64 atoms held, in a cell of 1.87 nm² by 27.5 Å, with a dipole correction. Its k-mesh is 2×2 shifted for structures and 2×2 shifted for energies, which are extrapolated from a Gaussian smearing of 0.2 eV. Each energy had a search for lower electronic states. rev-vdW-DF2's also tested for a magnet, and the other methods have spin only where it found one. Free molecules and solids were relaxed in rev-vdW-DF2 too, in cells and meshes of their own, and each method has one cutoff for them and the slab. Atoms count as bonded within 1.22 times the sum of their covalent radii plus 0.1 Å, and hollows of different stacking aren't told apart. Wavenumbers are with the slab held still, so by the reduced mass the stretch of a bond to one of its atoms is too low, by up to about half where that atom is much the lighter.", "search": "The learned potential PET-MAD relaxed 112 starts, which were made by bringing the free molecule down onto the face, so a form that lies behind a barrier isn't among them. It then tried 96 changes to the lowest. Another learned potential relaxed 144 more starts. DFT relaxed 4 of the proposed structures. Its metal stayed off the slab. ", "known_errors": ["Against 9 binding energies of H, O and small molecules on Ru, Rh and Ir, derived from measurements, the mean absolute error was 0.33 eV (29% of the mean size) in rev-vdW-DF2, 0.49 (43%) in r²SCAN+rVV10, 0.33 (29%) in optB88-vdW and 0.29 (25%) in RPBE. In rev-vdW-DF2, all of them were too strong. RPBE's error is mostly that of NH₃ and two alkanes, which it binds too weakly or not at all. In rev-vdW-DF2, 7 differences between them of over 0.2 eV (0.61 on average) were 25% off, and 100% had the right sign. So rev-vdW-DF2 missed our pass mark (0.2 eV and 25%, with differences under 50% off and 85% right in sign). Trends between faces are barely tested. No measured case had a halogen, a precursor or a large ligand, or was on Mo or a compound.", "In all 26 whole reactions that were checked against tabulated enthalpies (of metal halides, carbonyls and RuO₄), all four methods put the way from the gaseous precursor to the film too far uphill, by a mean 1.6 to 1.9 eV a molecule (47% to 57% of the mean size). Their spread doesn't show this error, and how it's shared among the steps is unknown.", "A random 75 early fragments were searched again, about three times as hard and from another seed. In rev-vdW-DF2 that found a state over 0.1 eV lower (3% of a mean formation energy) in 6 of them, by at most 0.8 eV. The larger ones among them had had about 50 to 65 starts on PET-MAD, where later ones have 112."], "first_starts_that_became_something_else_on_PET-MAD": {"Ti(CH3)Cp2* + CH3*": 21}, "adsorption_energy_eV": {"reaction": "Ti(CH3)2Cp2(g) → Ti(CH3)2Cp2*", "rev-vdW-DF2": -0.65, "r²SCAN+rVV10": -0.68, "optB88-vdW": -0.75, "RPBE": 0.19, "range": "0.94 eV, 166% of their mean size (0.10 eV without RPBE)", "signs": "differ, but only by RPBE's"}, "formation_energy_eV": {"reaction": "Ti(solid) + 12 CH4(g) → Ti(CH3)2Cp2* + 16 H2(g)", "rev-vdW-DF2": 10.8, "r²SCAN+rVV10": 12.06, "optB88-vdW": 10.53, "RPBE": 13.51, "range": "2.98 eV, 25% of their mean size (1.53 eV without RPBE)", "signs": "agree"}, "desorption": {"about": "Whole, by detailed balance with an ideal gas, assuming that every collision sticks with no barrier, on 15 sites a nm². It may react sooner. The adsorbate's atoms vibrate harmonically on a rigid slab, with imaginary modes and those under 50 cm⁻¹ raised to that, which understates the entropy of what is loosely bound.", "°C": [200, 300, 400], "rev-vdW-DF2_zero_point_change_on_adsorbing_eV": 0.02, "free_energy_of_adsorption_at_10_Pa_eV": {"rev-vdW-DF2": [0.69, 0.96, 1.22], "r²SCAN+rVV10": [0.66, 0.92, 1.19], "optB88-vdW": [0.59, 0.86, 1.12]}, "log10_rate_constant_per_s": {"rev-vdW-DF2": [11.1, 12.1, 12.8], "r²SCAN+rVV10": [10.8, 11.8, 12.6], "optB88-vdW": [10.1, 11.3, 12.1], "range": [1.0, 0.8, 0.7]}, "unbound_at_this_structure_or_too_weakly_bound_for_a_rate_in": ["RPBE"]}, "in_rev-vdW-DF2": {"bonded": "no bond to the slab", "bonds_to_the_slab_Å": "none, and the nearest contact is 2.22 Å", "own_bonds_Å": {"Ti1–C2": 2.17, "Ti1–C6": 2.21, "Ti1–C10": 2.43, "Ti1–C12": 2.43, "C10–C12": 1.41, "Ti1–C14": 2.4, "C12–C14": 1.42, "Ti1–C16": 2.37, "C14–C16": 1.42, "Ti1–C18": 2.38, "C10–C18": 1.42, "C16–C18": 1.42, "Ti1–C20": 2.4, "Ti1–C22": 2.37, "C20–C22": 1.42, "Ti1–C24": 2.39, "C22–C24": 1.42, "Ti1–C26": 2.42, "C24–C26": 1.41, "Ti1–C28": 2.43, "C20–C28": 1.41, "C26–C28": 1.42}, "bader_charge_e": -0.08, "bader_charges_e": {"Ti1": 1.7, "C2": -0.37, "C6": -0.5, "C10": -0.12, "C12": -0.11, "C14": -0.12, "C16": -0.14, "C18": -0.15, "C20": -0.11, "C22": -0.15, "C24": -0.14, "C26": -0.13, "C28": -0.12}, "work_function_eV": {"clean": 4.31, "with_it": 3.76}, "largest_move_of_a_slab_atom_Å": 0.09, "wavenumbers_cm-1": "24 31 39 43 47 62 62 77 172 191 199 224 232 241 252 271 280 304 306 327 408 438 472 524 590 593 598 600 683 706 722 801 805 808 812 818 822 830 832 833 839 850 893 901 910 915 1007 1011 1014 1017 1052 1058 1059 1061 1122 1133 1134 1252 1253 1337 1365 1368 1371 1372 1382 1398 1401 1432 1433 1435 1437 2864 2920 2998 3011 3018 3074 3091 3108 3128 3131 3138 3139 3147 3151 3159 3163", "poses_and_their_eV_above_it_on_the_structures_mesh": [["no bond to the slab", 0.0], ["C to 1 Al", 0.0], ["C to 1 Al", 0.04]], "structure_Å": "Ti1 0.00 0.00 4.48; C2 1.36 1.17 5.69; H3 1.19 1.07 6.77; H4 1.25 2.24 5.43; H5 2.40 0.86 5.48; C6 0.90 0.75 2.61; H7 0.73 1.83 2.54; H8 0.27 0.16 1.91; H9 1.96 0.47 2.59; C10 0.96 -1.99 3.48; H11 1.23 -2.01 2.42; C12 1.81 -1.62 4.54; H13 2.84 -1.28 4.44; C14 1.08 -1.73 5.75; H15 1.46 -1.50 6.74; C16 -0.23 -2.16 5.43; H17 -1.03 -2.36 6.14; C18 -0.31 -2.31 4.02; H19 -1.17 -2.65 3.45; C20 -1.44 1.56 5.60; H21 -1.08 2.10 6.47; C22 -2.06 0.28 5.61; H23 -2.27 -0.31 6.50; C24 -2.38 -0.06 4.27; H25 -2.87 -0.97 3.94; C26 -1.95 1.00 3.44; H27 -2.03 1.02 2.35; C28 -1.37 1.99 4.26; H29 -0.91 2.92 3.91"}, "doubts": ["Some of these results are doubtful; see the notes after them."], "notes_on_the_results": {"doubts": ["In DFT 1 of its 4 starts didn't stay whole, and the lowest of those became Ti(CH3)Cp2* + CH3*, so this minimum may be a high and short-lived one, whose energy is no guide to how strongly the face binds it."]}, "run_times": ["a search for a fragment's poses with the learned potential PET-MAD (141 atoms): 1,487 s on 16 vCPUs (AMD EPYC).", "relaxations with a learned potential, and not DFT (141 atoms): 28 s on one shared H100.", "rev-vdW-DF2 relaxation of a slab, 5 runs (112 to 141 atoms): 39 to 2,653 s each on 16 vCPUs (AMD EPYC, Intel Xeon).", "rev-vdW-DF2 single point on a slab, with a search for lower electronic states, 4 runs (112 to 141 atoms): 21 to 299 s each on 16 vCPUs (AMD EPYC, Intel Xeon).", "r²SCAN+rVV10 single point on a slab, with a search for lower electronic states, 2 runs (112 to 141 atoms): 121 to 133 s each on 16 vCPUs (AMD EPYC).", "optB88-vdW single point on a slab, with a search for lower electronic states, 2 runs (112 to 141 atoms): 41 to 150 s each on 16 vCPUs (AMD EPYC, Intel Xeon).", "RPBE single point on a slab, with a search for lower electronic states, 2 runs (112 to 141 atoms): 27 to 36 s each on 16 vCPUs (AMD EPYC).", "rev-vdW-DF2 force constants of an adsorbate by finite differences in the DFT code, 5 runs (141 atoms): 743 to 2,060 s each on 16 vCPUs (AMD EPYC, Intel Xeon)."]}